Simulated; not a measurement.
{"formula": "Cs2PuO2(OH)2", "space_group": "P-1", "property": "band gap", "method": {"name": "HSE06, without phonons or spin–orbit coupling", "program": "dft", "known_error": "We have no test on such magnets, and in our tests on four magnetic dioxides of actinides HSE06 missed the measured gap by 0.3 eV on average."}, "notes": ["The least direct gap is taken within one spin.", "Spin–orbit coupling, which is left out, splits a partly filled f shell, and may change this gap markedly.", "Coordinates of k are in the reciprocal axes of the conventional cell.", "The remaining notes are on the crystal's structure and ground state.", "A partly filled 5f shell has several states in r²SCAN, and a calculation can end in one that is up to 0.1 eV per atom above the lowest, with another gap and another ranking of the magnetic orders. An order of the 5f electrons can distort a crystal far more here than it really does: in our tests it strained a cubic one by 3.5%.", "r²SCAN puts the filled 5f levels of plutonium too high and the empty ones too low, so the real gap may be much wider than r²SCAN's, as it was by 1.5 to 2 eV in our tests of three dioxides.", "r²SCAN can choose the wrong magnetic order, or give one to a crystal that really has none."], "caution": "The crystal's structure or ground state is in some doubt; see the notes after the results.", "values": {"band_gap_eV": 2.97, "gap_type": "indirect, but nearly direct", "valence_top_at": "zone-boundary point k = (0.5, −0.5, 0)", "conduction_bottom_at": "zone-boundary point k = (0.5, 0, −0.5)", "least_direct_gap_eV": 2.98, "least_direct_gap_at": "zone-boundary point k = (0.5, −0.5, 0)", "band_gap_with_spin_orbit_eV": null}, "structure": {"cell": {"a": 3.501, "b": 6.515, "c": 7.884, "alpha": 111.66, "beta": 102.77, "gamma": 95.34}, "sites": [["Cs", "2i", 0.2051, 0.6324, 0.2866], ["Pu", "1a", 0, 0, 0], ["O", "2i", 0.1372, 0.1546, 0.3345], ["O", "2i", 0.4818, 0.7865, 0.9947], ["H", "2i", 0.1367, 0.8731, 0.6627]], "relaxed_in": "r²SCAN", "starting_structure": "a calculated one from the Alexandria database"}, "ground_state": {"method": "r²SCAN", "program": "dft", "energy_above_hull_meV_per_atom": 93, "band_gap_eV": 1.0, "band_gap_with_spin_orbit_eV": 0.91, "magnetic_order": "ferromagnetic", "kind_of_order_is_decided_in_this_method": false}, "notes_on_the_results": {"notes": ["Both edges belong to the majority spin.", "HSE06 with spin–orbit coupling isn't set up here for magnets. The change that the coupling makes in r²SCAN would leave a gap of 2.88 eV, but what it does to this partly filled shell there needn't hold in HSE06.", "The remaining notes are on the crystal's structure and ground state.", "The crystal's relaxation began in space group C2/m with 9 atoms in the primitive cell, and didn't keep that symmetry.", "The ground state's moments on plutonium are the spins alone, without the orbital moments that spin–orbit coupling brings. The real moments on plutonium, and their order, may be quite different, or they may vanish.", "The magnetic order is undecided, since the lowest states are too close to rank with confidence."]}, "run_times": {"this_property": ["HSE06 single point with band energies, 2 runs (9 atoms, 54 k-points, bands at 8 k-points, spin-polarised): 2.8 to 11 min each on 16 vCPUs (Intel Xeon).", "PBEsol+U single point, 2 runs (9 atoms, 16 k-points, spin-polarised): 11 to 14 s each on 4 vCPUs (Intel Xeon).", "PBEsol+U search for the lowest filling of the orbitals (9 atoms, 16 k-points, spin-polarised, light settings): 22 s on 4 vCPUs (Intel Xeon).", "Together these used 3.8 vCPU-hours."]}}